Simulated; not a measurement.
{"formula": "SbAs2P", "space_group": "P4mm", "property": "orbital make-up of the electronic states", "method": {"name": "r²SCAN, with Löwdin's projections of the states", "program": "our DFT code", "known_error": "In our tests on 61 crystals, our DFT code and VASP agreed within 0.05 eV on a centre and 1 point on a share nine times in ten, but another choice of orbitals often changes a share by 10 to 60% of itself, and typically moves a centre by 0.1 eV, or by 0.3 for an early metal's d and 0.7 for a metal's p."}, "notes": ["Our DFT code projects the states on free atoms' orbitals, made orthogonal by Löwdin's method, and our own script averages over energy, so counts and shares are approximate.", "A shell's centre is the mean energy of the middle 80% of its filled states, over all its element's atoms, and its marks are the means around their 10% and 90% points. Its count includes its share of the bonds, so a formally empty shell has one too.", "Energies are from the Fermi level, and states are counted down to −17 eV. A shell may have gaps between its marks, so its centre is a mean and needn't be a level. Weight in a distant band can pull a mark far out, and the centre too.", "Densities of states are of both spins, and are converged to about 5%, except beside narrow peaks and in dips. Those at the Fermi level are averaged over about 0.1 eV, so beside a steep edge they take in its tail.", "The rest of the states lies in shells that aren't named, such as most elements' outer s, or in no orbital, as between the atoms.", "These states are calculated without spin–orbit coupling, which would split Sb 5p."], "structure": {"cell": {"a": 3.928, "c": 5.739}, "sites": [["Sb", "1a", 0, 0, 0], ["As", "1a", 0, 0, 0.4613], ["As", "1b", 0.5, 0.5, 0.5196], ["P", "1b", 0.5, 0.5, 0.9273]], "relaxed_in": "r²SCAN", "starting_structure": "a calculated one from the Alexandria database"}, "values": {"filled_shells": {"Sb 5s": {"electrons_per_atom": 1.8, "centre_eV": -9.22, "lower_mark_eV": -12.9, "upper_mark_eV": -2.6}, "Sb 5p": {"electrons_per_atom": 2.8, "centre_eV": -4.25, "lower_mark_eV": null, "upper_mark_eV": -1.0}, "As 4s": {"electrons_per_atom": 1.8, "centre_eV": -10.84, "lower_mark_eV": -13.8, "upper_mark_eV": -4.4}, "As 4p": {"electrons_per_atom": 3.2, "centre_eV": -3.75, "lower_mark_eV": -9.2, "upper_mark_eV": -1.0}, "P 3p": {"electrons_per_atom": 3.5, "centre_eV": -3.98, "lower_mark_eV": -9.1, "upper_mark_eV": -1.3}}, "states_at_the_fermi_level_per_eV_per_atom": 0.097, "mean_states_per_eV_per_atom_in_ranges_from_the_fermi_level": {"−1.5 to 0 eV": 0.37, "−0.3 to 0 eV": 0.28, "0 to 0.3 eV": 0.064, "0 to 1.5 eV": 0.35}, "shares_at_the_fermi_level_percent": {"As 4p": 45, "P 3p": 19, "Sb 5p": 18, "As 4s": 7, "Sb 5s": 5, "the rest": 6}, "states_at_the_fermi_level_per_eV_per_atom_of_its_element": {"Sb 5s": 0.018, "Sb 5p": 0.069, "As 4s": 0.014, "As 4p": 0.088, "P 3p": 0.075}}, "ground_state": {"method": "r²SCAN", "program": "our DFT code", "energy_above_hull_meV_per_atom": 119, "magnetic_order": "none"}, "notes_on_the_results": {"notes": ["Part of Sb 5p lies far down, among the s bands, which pull its lower mark down to −10.7 eV, so that isn't given as a value.", "Within 1.5 eV of the Fermi level the density of states, per eV and atom and averaged over about 0.1 eV, is highest (0.51) at the upper end of that range. Within 1.5 eV of the Fermi level it is lowest (0.051) at +0.10 eV."]}, "run_times": {"this_property": ["Our DFT code, r²SCAN single point with density of states (4 atoms, 486 k-points, 3,468-point k-mesh for the density of states): 29 s on 4 vCPUs (Intel Xeon)."]}}